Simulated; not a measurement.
{"molecule": "HfF", "what": "How hafnium monofluoride ionises, takes up an electron and breaks into ions, in the gas", "formula": "FHf", "about": "Each species is calculated as one molecule in vacuum, in its lowest form found. Molecules are chosen to fill series, and some have never been made.", "series": ["The ions of MF, in the gas", "The ions of HfX, in the gas", "The ions of HfCpₙF, in the gas", "The ions of HfHₙF, in the gas", "The ions of HfFₙ, in the gas", "The ions of HfFClₙ, in the gas", "The ions of HfF(NMe2)ₙ, in the gas", "The ions of HfF(OH)ₙ, in the gas", "Ions by the loss of F from MF, in the gas", "Ions by the loss of X from HfX, in the gas", "Ions by the loss of F from HfCpₙF, in the gas", "Ions by the loss of F from HfHₙF, in the gas", "Ions by the loss of F from HfFₙ, in the gas", "Ions by the loss of F from HfFClₙ, in the gas", "Ions by the loss of F from HfF(NMe2)ₙ, in the gas", "Ions by the loss of F from HfF(OH)ₙ, in the gas"], "method": {"program": "PySCF 2.15.1, with density fitting. Our own code converges most of its orbitals, by direct minimisation, moves the atoms, and does some of its sums in a faster order.", "structures": "Relaxed in ωB97X-D3(BJ) and def2-TZVP (def2-SVP on C and H past 12 atoms), with core potentials beyond Kr, and with diffuse s and p functions for an anion. Differences of its forces gave the harmonic vibrations. Hirshfeld's charges and spins rest on spherical, spin-restricted Hartree–Fock atoms in their ground configurations, with fractional fillings.", "search": "A neutral's shapes, conformers and spins were searched with the learned potential OrbMol-v2, and then with DFT. Each ion was relaxed in its likely spins, first in def2-SVP, from the neutral's structure, from forms that the potential proposed and, with up to 8 atoms, from stretched and bent ones. It's the lowest form that any start reached, even if its bonds changed. Other isomers weren't searched for, and may lie lower.", "energies": "Differences of single points on those structures, with all electrons and scalar relativity (X2C), in x2c-TZVPPall with diffuse s, p and d functions (on H, x2c-TZVPall with a diffuse s). Each electronic state is the lowest found in ωB97X-D3(BJ), and the other methods start from it. Open shells are unrestricted, and so is a singlet where that was found to lower it. The main method is ωB97M-V, whose VV10 term is added after convergence, and B2GP-PLYP is a double hybrid. Each species has the spin that is lowest in ωB97M-V, unless all three other functionals put another lower. PBE0, and r²SCAN more so, tend to spread a hole or an extra electron too widely, which makes such ions too stable. An anion counts only if it holds its electron, in ωB97M-V and at its own structure, since the energy of one that doesn't depends on the basis.", "CCSD(T)": "On BHandHLYP's determinant of the same state, in x2c-QZVPPall with diffuse s to f functions (on H, x2c-TZVPPall with diffuse s and p). The empty orbitals are cut to the natural ones with fillings over about 10⁻⁴, and MP2 adds the rest. The valence is correlated, with the outer core of groups 1 to 12 and the filled d shell of groups 13 and 14. It isn't extrapolated to a complete basis.", "shared_terms": "Every method's value includes the same spin–orbit shift, from two-component X2C with Boettger's screening, in a split-valence basis, with 30% exact and 70% non-collinear Slater exchange, whose spin part is scaled where a transition metal's spin would otherwise change. In tests that scaling itself lowered a state by up to 0.14 eV (2% of an ionisation energy), and which states had it isn't recorded. The shift can also miss much of a degenerate level's lowering, which matters most in small radicals of heavy metals. Adiabatic values and thresholds are for 0 K, with the same unscaled zero-point energies. Vertical ones have none. An affinity is positive where the anion lies below the neutral.", "neutrals_whose_search_was_refined_in_PBE0-D3(BJ)_in_dft": ["HfF"]}, "checks_against_measurements": ["On 24 measured vertical ionisation energies of transition metals' compounds (d⁰ and d¹⁰ halides and oxides, metallocenes and two carbonyls), ωB97M-V is off by a mean of 0.22 eV (2.3%), which passes the limit of 5% that was set beforehand, as do its trends. It had no case like this one, so this counts as unchecked.", "On 23 measured adiabatic ionisation energies of transition metals' compounds (small oxides, carbonyls, Cp compounds and three monofluorides), ωB97M-V is off by a mean of 0.22 eV (2.9%), which passes the limit of 5% that was set beforehand, as do its trends. It had no case like this one, so this counts as unchecked.", "On 36 measured adiabatic electron affinities of transition metals' compounds (mostly oxides and carbonyls, with only two halides), ωB97M-V is off by a mean of 0.20 eV (9.8%), which passes the limit of 12% that was set beforehand, as do its trends. It had no case like this one, so this counts as unchecked.", "On 14 measured vertical detachment energies (two thirds of them of metal halides' closed-shell anions), ωB97M-V is off by a mean of 0.13 eV (2.7%), but that is too few to judge. It gave no value for 1 more. Its mean signed error is -2.0%, and its largest is 0.22 eV. Its differences between related molecules are 17% off, and 5 of the 5 that are clearly not zero have the right sign. The other methods' mean errors are PBE0-D3(BJ) 11.1% on 14, r²SCAN-D4 15.0% on 14, B2GP-PLYP-D3(BJ) 5.4% on 14, CCSD(T) 1.2% on 14.", "On 16 measured thresholds of dissociative ionisation (of halomethanes, three hydrides and three carbonyls), ωB97M-V is off by a mean of 0.25 eV (2.1%), which passes the limit of 3% that was set beforehand, as do its trends. It had no case like this one, so this counts as unchecked.", "Vertical affinities and the other thresholds have no check of their own."], "check_of_the_search": "120 of these molecules, of up to 25 atoms, were drawn at random and calculated again from other starts, with twice the search. Of 63 main-group ones, 59 kept their ionisation energies and adiabatic affinity within 0.05 eV (about 0.5% of an ionisation energy), and in 1 a value changed by over 0.2 eV or only one search found the ion. Of 57 with a transition metal, 54 kept their ionisation energies and adiabatic affinity within 0.05 eV (about 0.5% of an ionisation energy), and in none a value changed by over 0.2 eV or only one search found the ion.", "check_in_a_second_code": "Psi4 1.11 repeated ωB97M-V's single points for 56 small molecules drawn at random, from its own first guess and with no search for the electronic state. Of 99 adiabatic ionisation energies and affinities, 88 agree within 0.02 eV (about 0.2% of an ionisation energy, or 1% of an affinity), and 9 differ by over 0.1 eV. In 8 of those Psi4's total energies are the higher, as they would be if it stopped in a higher state. The median difference is 0.3 meV. ", "doubts": ["One determinant may give only part of the spin–orbit lowering of the free Hf, so thresholds that produce it may be too high.", "One determinant may give only part of the spin–orbit lowering of the free Hf⁺, so thresholds that produce it may be too high.", "Some of these results are doubtful; see the notes after them."], "ionisation": {"vertical_ionisation_energy": {"eV": {"ωB97M-V": 7.24, "PBE0-D3(BJ)": 7.22, "r²SCAN-D4": 7.11, "B2GP-PLYP-D3(BJ)": 7.23, "CCSD(T)": 7.3}, "agreement": "They agree on its sign, and span 0.19 eV (3% of ωB97M-V's).", "of_which_eV": {"spin–orbit": 0.06}}, "adiabatic_ionisation_energy": {"eV": {"ωB97M-V": 7.15, "PBE0-D3(BJ)": 7.12, "r²SCAN-D4": 7.02, "B2GP-PLYP-D3(BJ)": 7.15, "CCSD(T)": 7.22}, "agreement": "They agree on its sign, and span 0.20 eV (3% of ωB97M-V's).", "of_which_eV": {"zero-point": 0.01, "spin–orbit": 0.05}}, "the_ion's_relaxation_from_the_neutral's_structure_in_ωB97M-V_eV": -0.1, "the_orbital_that_is_emptied_in_ωB97M-V": {"percent_on": {"Hf 5d": 79, "Hf 6s": 11, "beyond the free atoms' filled and partly filled shells": 10}, "rms_radius_Å": 1.4, "note": "One of the two states is a broken-symmetry singlet, which can make this orbital too local.", "without_that_electron_it_is_a": "singlet"}}, "attachment": {"vertical_electron_affinity": {"eV": {"ωB97M-V": -0.02, "PBE0-D3(BJ)": 0.23, "r²SCAN-D4": 0.36, "B2GP-PLYP-D3(BJ)": 0.04, "CCSD(T)": 0.11}, "agreement": "They leave its sign open, as one is within 0.05 eV of zero, and span 0.38 eV.", "of_which_eV": {"spin–orbit": -0.09}}, "adiabatic_electron_affinity": {"eV": {"ωB97M-V": -0.01, "PBE0-D3(BJ)": 0.22, "r²SCAN-D4": 0.29, "B2GP-PLYP-D3(BJ)": 0.04, "CCSD(T)": 0.11}, "agreement": "They leave its sign open, as one is within 0.05 eV of zero, and span 0.30 eV.", "of_which_eV": {"zero-point": 0.01, "spin–orbit": -0.1}}, "anion's_vertical_detachment_energy": {"eV": {"ωB97M-V": 0.04, "PBE0-D3(BJ)": 0.29, "r²SCAN-D4": 0.37, "B2GP-PLYP-D3(BJ)": 0.1, "CCSD(T)": 0.16}, "agreement": "They leave its sign open, as one is within 0.05 eV of zero, and span 0.33 eV.", "of_which_eV": {"spin–orbit": -0.1}}, "the_ion's_relaxation_from_the_neutral's_structure_in_ωB97M-V_eV": 0.0, "the_extra_electron's_orbital_in_the_relaxed_anion_in_ωB97M-V": {"percent_on": {"Hf 5d": 35, "beyond the free atoms' filled and partly filled shells": 63}, "rms_radius_Å": 3.2, "without_that_electron_it_is_a": "doublet"}, "notes": ["In ωB97M-V the anion lies above the neutral and a free electron, so it's at best metastable."]}, "breaking": {"a_threshold_is": "The least energy that an electron has to bring, for two parts at rest in their lowest forms. An ion can appear later than that, since no barrier or rate of breaking is calculated, and attachment happens only at the molecule's resonances, which aren't calculated either. A negative threshold means that the step gives out energy. To break a bond into neutrals or an ion pair, an electron usually has to excite the molecule first, which can take several eV more than the energy given. Only the breaks that are listed were calculated, and another, such as one within a ligand or the loss of H2 or HX, may need less.", "breaks": [{"parts": [{"species": "Hf", "name": "hafnium atom", "spins": {"Hf": "triplet", "Hf⁺": "doublet"}, "in_ωB97M-V_eV": {"adiabatic ionisation energy": 6.46}, "notes": ["No form of Hf⁻ was found that holds its electron and lies less than 1 eV above Hf, in ωB97X-D3(BJ) and without zero-point energy."]}, {"species": "F", "name": "fluorine atom", "spins": {"F": "doublet", "F⁺": "triplet", "F⁻": "singlet"}, "in_ωB97M-V_eV": {"adiabatic ionisation energy": 17.43, "adiabatic electron affinity": 3.34}}], "thresholds": [{"bond dissociation energy at 0 K": "HfF → Hf + F", "eV": {"ωB97M-V": 6.87, "PBE0-D3(BJ)": 6.75, "r²SCAN-D4": 6.9, "B2GP-PLYP-D3(BJ)": 6.87, "CCSD(T)": 6.94}, "agreement": "They agree on its sign, and span 0.19 eV (3% of ωB97M-V's).", "of_which_eV": {"zero-point": -0.04, "spin–orbit": -0.01}}, {"dissociative ionisation": "e⁻ + HfF → Hf⁺ + F + 2 e⁻", "eV": {"ωB97M-V": 13.32, "PBE0-D3(BJ)": 13.32, "r²SCAN-D4": 13.45, "B2GP-PLYP-D3(BJ)": 13.37, "CCSD(T)": 13.37}, "agreement": "They agree on its sign, and span 0.13 eV (1% of ωB97M-V's).", "of_which_eV": {"zero-point": -0.04, "spin–orbit": -0.19}, "dissociation_energy_of_HfF⁺_into_these_in_ωB97M-V_eV": 6.17}, {"dissociative ionisation": "e⁻ + HfF → Hf + F⁺ + 2 e⁻", "eV": {"ωB97M-V": 24.3, "PBE0-D3(BJ)": 24.18, "r²SCAN-D4": 24.42, "B2GP-PLYP-D3(BJ)": 24.24, "CCSD(T)": 24.26}, "agreement": "They agree on its sign, and span 0.24 eV (1% of ωB97M-V's).", "of_which_eV": {"zero-point": -0.04, "spin–orbit": -0.01}, "dissociation_energy_of_HfF⁺_into_these_in_ωB97M-V_eV": 17.15}, {"dissociative attachment": "e⁻ + HfF → Hf + F⁻", "eV": {"ωB97M-V": 3.53, "PBE0-D3(BJ)": 3.53, "r²SCAN-D4": 3.61, "B2GP-PLYP-D3(BJ)": 3.52, "CCSD(T)": 3.59}, "agreement": "They agree on its sign, and span 0.09 eV (3% of ωB97M-V's).", "of_which_eV": {"zero-point": -0.04, "spin–orbit": -0.01}, "dissociation_energy_of_HfF⁻_into_these_in_ωB97M-V_eV": 3.52}, {"ion pair": "e⁻ + HfF → Hf⁺ + F⁻ + e⁻", "eV": {"ωB97M-V": 9.99, "PBE0-D3(BJ)": 10.1, "r²SCAN-D4": 10.16, "B2GP-PLYP-D3(BJ)": 10.01, "CCSD(T)": 10.03}, "agreement": "They agree on its sign, and span 0.17 eV (2% of ωB97M-V's).", "of_which_eV": {"zero-point": -0.04, "spin–orbit": -0.19}}]}], "notes": ["In ωB97M-V the lowest dissociative ionisation here is e⁻ + HfF → Hf⁺ + F + 2 e⁻, at 13.32 eV. It's the lowest in the other methods too."]}, "structures": [{"species": "HfF", "spin": "doublet", "⟨S²⟩_in_ωB97M-V": 0.76, "in_ωB97X-D3(BJ)": {"parts": [{"part": "Hf", "count": 1, "Hirshfeld_charge_e": 0.26, "Hirshfeld_spin": 1.0}, {"part": "F", "count": 1, "distances_Å": {"Hf–F": 1.874}, "Hirshfeld_charge_e": -0.26, "Hirshfeld_spin": 0.0}], "zero_point_energy_eV": 0.041, "harmonic_wavenumbers_cm⁻¹": "661", "atoms_Å": "Hf 0.000 0.000 0.000; F 0.005 0.663 1.753"}}, {"species": "HfF⁺", "spin": "singlet", "⟨S²⟩_in_ωB97M-V": 0.38, "spins_relaxed": ["singlet", "triplet"], "electronic_energies_of_other_low_spins_over_this_one_eV": {"triplet": {"ωB97M-V": 0.36, "PBE0-D3(BJ)": 0.12, "r²SCAN-D4": 0.08, "B2GP-PLYP-D3(BJ)": 0.21}}, "starts_relaxed": {"by DFT": 8}, "in_ωB97X-D3(BJ)": {"parts": [{"part": "Hf", "count": 1, "Hirshfeld_charge_e": 1.15, "Hirshfeld_spin": 0.0}, {"part": "F", "count": 1, "distances_Å": {"Hf–F": 1.811}, "Hirshfeld_charge_e": -0.15, "Hirshfeld_spin": 0.0}], "zero_point_energy_eV": 0.048, "harmonic_wavenumbers_cm⁻¹": "766", "atoms_Å": "Hf 0.000 0.000 0.000; F 0.007 0.687 1.675"}}, {"species": "HfF⁻", "spin": "triplet", "⟨S²⟩_in_ωB97M-V": 2.01, "spins_relaxed": ["singlet", "triplet", "quintet"], "electronic_energies_of_other_low_spins_over_this_one_eV": {"singlet": {"ωB97M-V": 0.18, "PBE0-D3(BJ)": 0.11, "r²SCAN-D4": 0.06, "B2GP-PLYP-D3(BJ)": 0.17, "note": "This is a mixture of spins (⟨S²⟩ is 1.03 in ωB97M-V), so the pure singlet's gap may differ much. It's probably about twice as large."}}, "starts_relaxed": {"by DFT": 9}, "in_ωB97X-D3(BJ)": {"parts": [{"part": "Hf", "count": 1, "Hirshfeld_charge_e": -0.67, "Hirshfeld_spin": 1.99}, {"part": "F", "count": 1, "distances_Å": {"Hf–F": 1.934}, "Hirshfeld_charge_e": -0.33, "Hirshfeld_spin": 0.01}], "zero_point_energy_eV": 0.033, "harmonic_wavenumbers_cm⁻¹": "539", "atoms_Å": "Hf 0.000 0.000 0.000; F 0.015 0.664 1.816"}}], "notes_on_the_results": {"doubts": ["The spin–orbit shift, which is only rough for a transition metal's ions, is 0.19 eV for e⁻ + HfF → Hf⁺ + F + 2 e⁻ (and over 0.1 eV for the anion's vertical detachment energy and 1 more threshold).", "In ωB97M-V, HfF⁺ is a mixture of spins (⟨S²⟩ is 0.38, against 0.00 for a pure singlet), and no energy is corrected for that.", "In ωB97M-V, Hf⁺ is a mixture of spins (⟨S²⟩ is 0.91, against 0.75 for a pure doublet), and no energy is corrected for that.", "In ωB97M-V, HfF⁺ at the neutral's structure is a mixture of spins (⟨S²⟩ is 0.43, against 0.00 for a pure singlet), and no energy is corrected for that.", "HfF⁻ holds its electron so weakly that more diffuse functions might bind it markedly more."]}, "run_times": ["ωB97X-D3(BJ) relaxations of a neutral species, with its vibrations, and its single points in four functionals and with spin–orbit coupling, and its ions at that structure, its Hartree–Fock orbitals and its dipole in small fields, in PySCF, 3 runs (1 to 2 atoms): 14 to 351 s each on 4 vCPUs (AMD EPYC).", "CCSD(T) in a quadruple-zeta basis, in PySCF, 8 runs (1 to 2 atoms): 7 to 181 s each on 4 vCPUs (AMD EPYC).", "ωB97X-D3(BJ) relaxations of a cation, with its vibrations, and its single points in four functionals and with spin–orbit coupling, in PySCF, 3 runs (1 to 2 atoms): 10 to 172 s each on 4 vCPUs (AMD EPYC).", "ωB97X-D3(BJ) relaxations of an anion, with its vibrations, and its single points in four functionals and with spin–orbit coupling, in PySCF, 2 runs (1 to 2 atoms): 13 to 388 s each on 4 vCPUs (AMD EPYC).", "ωB97X-D3(BJ) relaxations of an anion, in PySCF (1 atoms): 20 s on 4 vCPUs (AMD EPYC).", "a repeat of two charges' ωB97M-V single points, for the orbital between them, in PySCF (2 atoms): 22 s on 4 vCPUs (AMD EPYC)."]}